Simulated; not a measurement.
{"formula": "Ba2FeMoO6", "space_group": "Immm", "property": "surface energy and band edges", "of": {"face": "(1 0 1)", "terminations": ["BaO3, with Mo at 1.12 Å beneath it as cut", "Fe, with BaO3 at 1.21 Å beneath it as cut"]}, "method": {"name": "r²SCAN+U (U = 2.5 eV on Fe and 2.7 eV on Mo) on a slab", "program": "dft"}, "notes": ["Those differ slightly, which adds to the error of any difference between the runs, and can by itself fail a check.", "The cut breaks 20.8 Ba–O (2.85 to 2.89 Å) and 10.4 Fe–O (2.12 to 2.18 Å) bonds per nm², for the two new faces together.", "The slab's two sides differ, so its energy and stress are their means, and any pair of numbers is in the order of the terminations.", "In the slab, the orbitals that have a U started from the crystal's own filling. The free atoms were slightly shaken. The outer ions' other fillings weren't searched, and one may lie lower.", "The slab is bare and stoichiometric. A learned potential (PET-OMat) chose its cut and starting positions, from which r²SCAN+U relaxed it, with its middle held.", "The remaining notes are on the crystal's structure and ground state.", "In our tests on oxides, the gap in r²SCAN with a U missed measured ones by 0.5 eV on average, and was about as often too wide as too narrow.", "r²SCAN+U can choose the wrong magnetic order, or give one to a crystal that really has none.", "With a U, an order of the d orbitals can distort a crystal far more than it really does."], "caution": "Some of these results are doubtful; see the notes after them.", "values": {"mean_surface_energy_J_per_m2": null, "ionisation_energy_eV": null, "electron_affinity_eV": null}, "structure": {"cell": {"a": 5.69, "b": 5.764, "c": 8.213}, "sites": [["Ba", "4i", 0, 0, 0.2483], ["Fe", "2b", 0, 0.5, 0.5], ["Mo", "2d", 0.5, 0, 0.5], ["O", "4j", 0.5, 0, 0.2655], ["O", "8n", 0.2394, 0.2631, 0]], "relaxed_in": "r²SCAN+U (U = 2.5 eV on Fe and 2.7 eV on Mo)", "starting_structure": "a measured one from the Crystallography Open Database", "slab": {"atoms": 40, "thickness_A": 18.7, "surface_cell": {"a": 5.76, "b": 5.77, "gamma": 120.0}}}, "ground_state": {"method": "r²SCAN+U", "program": "dft", "energy_above_hull_meV_per_atom": 0, "magnetic_order": "antiferromagnetic"}, "notes_on_the_results": {"notes": ["The slab, or the cell that it's set against, may not have kept the crystal's state of spins and orbitals. So its figures are unreliable, and none is given as a value.", "The remaining notes are on the crystal's structure and ground state.", "The crystal's structure is within 0.1 Å of space group Fm-3m.", "The crystal's relaxation began in space group Fm-3m with 10 atoms in the primitive cell, and didn't keep that symmetry."], "on_the_method": {"known_error": "None applies, since it gives no value."}}, "run_times": {"this_property": ["The learned potential PET-OMat, first guess at the structure, which DFT may not use (20 atoms): 9 s on 4 vCPUs (AMD EPYC).", "The learned potential PET-OMat, screening and relaxations of candidate slabs, 4 runs: from 68 s (at most 96 atoms, 1 face) to 7.7 min (at most 200 atoms, 2 faces) on 16 vCPUs (Intel Xeon), summing to 13 min.", "r²SCAN+U relaxation in a fixed cell, 8 runs (spin-polarised): from 1.9 min (20 atoms, 108 k-points, 7 steps) to 21 min (80 atoms, 9 k-points, cell with vacuum, 13 steps) on 16 vCPUs (AMD EPYC), summing to 63 min.", "r²SCAN+U single point, 12 runs (spin-polarised): from 23 s (20 atoms, 100 k-points) to 7.4 min (60 atoms, 25 k-points, cell with vacuum) on 16 vCPUs (AMD EPYC), summing to 28 min.", "r²SCAN+U single point, 3 runs (spin-polarised, cell with vacuum): from 12 min (60 atoms, 100 k-points) to 37 min (100 atoms, 60 k-points) on 32 vCPUs (AMD EPYC), summing to 64 min.", "r²SCAN+U relaxation in a fixed cell, with its SCF unconverged (60 atoms, 12 k-points, spin-polarised, cell with vacuum, 5 steps): 1.7 h on 16 vCPUs (AMD EPYC).", "r²SCAN+U relaxation in a fixed cell (60 atoms, 12 k-points, spin-polarised, cell with vacuum, 12 steps): 1.7 h on 32 vCPUs (AMD EPYC).", "r²SCAN+U single point with band energies (20 atoms, 64 k-points, bands at 1 k-point, spin-polarised): 15 s on 16 vCPUs (AMD EPYC).", "r²SCAN+U single point with band energies (20 atoms, 30 k-points, bands at 1 k-point, spin-polarised): 23 s on 4 vCPUs (AMD EPYC).", "HSE06 single point with band energies (20 atoms, 30 k-points, bands at 3 k-points, spin-polarised): 99 s on 16 vCPUs (AMD EPYC).", "PBEsol+U single point, 2 runs (20 atoms, 15 k-points, spin-polarised): 12 to 15 s each on 4 vCPUs (AMD EPYC).", "PBEsol+U search for the lowest filling of the orbitals (20 atoms, 15 k-points, spin-polarised, light settings): 51 s on 4 vCPUs (AMD EPYC).", "HSE06 single point with band energies (20 atoms, 30 k-points, bands at 3 k-points, spin-polarised): 4.3 min on 16 vCPUs (AMD EPYC).", "Together these used 145 vCPU-hours.", "These runs were for 5 cuts of its faces together."]}}